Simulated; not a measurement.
{"formula": "SrYAgS3", "space_group": "C2/m", "property": "spin–orbit splittings at the band edges", "method": {"name": "r²SCAN with spin–orbit coupling", "program": "dft", "known_error": "In our tests on 11 semiconductors with no atom heavier than tellurium, r²SCAN's split-off energies were typically 5% under the measured ones (in Carrier and Wei, arXiv:cond-mat/0403409), while its gaps are usually too narrow, and its spin splittings have had only one test against measurement (Sakano et al., arXiv:1205.3005)."}, "notes": ["The bands, and so the gap, were made self-consistent with spin–orbit coupling, with no atom moved.", "The crystal has an inversion, which with time reversal keeps every level twofold, so no band's spins are split.", "Coordinates of k are in the reciprocal axes of the conventional cell.", "The remaining notes are on the crystal's structure and ground state.", "r²SCAN puts Cu's and Ag's filled d levels too high, so such a compound's gap is typically 0.6 to 1.1 eV too narrow, and can close."], "values": {"r²SCAN_gap_without_the_coupling_eV": 1.18, "r²SCAN_gap_with_the_coupling_eV": 1.17, "valence_top_at": "Γ", "conduction_bottom_at": "zone-boundary point k = (1, 0, 0)", "valence_spin_splitting_meV": 0, "valence_spin_splitting_coefficient_α_eV_Å": 0, "conduction_spin_splitting_meV": 0, "conduction_spin_splitting_coefficient_α_eV_Å": 0}, "structure": {"cell": {"a": 17.332, "b": 3.971, "c": 8.362, "beta": 103.61}, "sites": [["Ag", "4i", 0.021, 0, 0.7119], ["Sr", "4i", 0.3668, 0, 0.9297], ["Y", "4i", 0.3354, 0, 0.4137], ["S", "2a", 0, 0, 0], ["S", "2d", 0, 0.5, 0.5], ["S", "4i", 0.1724, 0, 0.3614], ["S", "4i", 0.1802, 0, 0.819]], "relaxed_in": "r²SCAN", "starting_structure": "a calculated one, made by putting other elements into a structure from the Materials Project or the Crystallography Open Database and relaxing it with the learned potential PET-OMat"}, "ground_state": {"method": "r²SCAN", "program": "dft", "energy_above_hull_meV_per_atom": 4, "magnetic_order": "none"}, "notes_on_the_results": {"notes": ["Without the coupling, neither edge is a threefold level that lies clear of the other bands, so no split-off energy is given."]}, "run_times": {"this_property": ["r²SCAN+SOC single point with band energies (12 atoms, 36 k-points, with a search for the band edges over many further k-points): 14 s on 16 vCPUs (AMD EPYC)."]}}